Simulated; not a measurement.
{"what": "the O 1s, Ti 2p and N 1s XPS lines at a defect", "defect": "interstitial O", "place": "2.3 Å inside the electrode from interface 1", "stack": "amorphous ZrO₂ between TiN(001) electrodes with 5.2 more O per nm²", "series": ["XPS lines: Interstitial O, in a stack of amorphous ZrO₂ between TiN(001) electrodes with 5.2 more O per nm², by its depth"], "model": "The clean cell has 298 atoms and an area of 116 Å², with sides of 10.8 and 10.8 Å. It repeats the electrode and the oxide with no vacuum, so it's a shorted capacitor with two interfaces, whose outer planes of metal are 19.7 Å apart. The electrode is 5 atomic planes of rock-salt TiN(001). It has r²SCAN's lattice. The oxide has 6 O atoms beyond its formula for each interface. So thin a glass lies partly in layers along the electrodes. The learned potential PET-MAD melted the oxide and cooled it over 19 ps to its bulk's density, with springs that kept the electrode whole and the layers from mixing. r²SCAN took the lowest of 3 such stacks, tried 28 local disturbances on it (none of the last round lowered it by over 0.06 eV), and relaxed its atoms and period. It is one model, and a real interface has many structures. A barrier comes from a straight line through the oxide's inner potentials, extended towards the metal, though in a glass they can bend. ", "method": "XPS binding energies by ΔSCF in VASP 6.6.1, with plane waves to 420 eV and PAW potentials, in the meta-GGA r²SCAN, the meta-GGA LAK and the GGA PBEsol, each self-consistent. A binding energy is the total energy with one core electron taken from one atom, less the ground state's, with the atoms held. The valence electrons relax about the hole. The hole is spherical and has no spin, and the other core electrons are frozen, so there are no multiplets, spin–orbit splittings, satellites or widths. The structures were relaxed beforehand in our DFT code's r²SCAN. The runs have the one k-point (¼, ¼, 0), 0.2 eV of Gaussian smearing and no spin. The electron goes to the Fermi level, so the cell stays neutral. The hole's periodic images are removed by this study's own model of a Gaussian charge between grounded plates, with the oxide's calculated optical permittivity. The metal's electrons screen the hole, partly on its own atom, whose gain is counted in the bands within about 1 eV of the Fermi level. Holes are made only in the metal and within about 5.5 Å of it, since in so small a cell a further one and its images can pull the oxide's conduction band down to the Fermi level. The defect has the lowest form that a search found near its site, from starts that were built by rule or proposed by learned potentials. It's named as it was built, and its bonds show what it became. Only a few of the added and near atoms have a hole. Most near ones were picked for a bond to an added atom or for the largest change of their potential in our DFT code, so they aren't typical. The Fermi level sets its charge. Its own images are removed by that model too, with the static permittivity and a charge that is fitted to the far atoms' levels. The PAW files are N, O, Ti_sv and Zr_sv. Where mixing didn't settle, a run went on by direct minimisation, and any error from FEXCP is that first try's.", "known_errors": "Against measurements, this study's HSE06 values (r²SCAN's at metals) were off on average by 0.32 eV (28.4%) in 55 shifts of atoms at interfaces or defects (with the right sign in 50 of the 51 of 0.3 eV or more), 0.33 eV (12.1%) in 16 shifts between layers (with the right sign in 16 of the 16 of 0.3 eV or more) and 0.42 eV (42% of a typical shift of 1 eV) in 38 lines counted from another element's or from a metal's Fermi level. Our marks are 25% with nine right signs in ten for each of the first two groups, and 0.5 eV for the third. By those, the first misses. Without GeO₂'s values, whose miss led us to change Ge's PAW file, the first group was 0.29 eV (26.6%) off, and the first misses. 49 more measured values have no calculated one. A measured peak's assignment to a bonding is itself often inferred, and some were measured on another shell, as Ga's and Ge's 3d. Of the shifts in the first two groups, O's 12 were 0.50 eV (32.1%) off. As a test of the frozen core, HSE06's shifts between gas molecules were set against all-electron ΔSCF in PySCF: O 1s was, on average over 15 shifts, 0.02 eV (1%) off; Ti 2p was, in one shift, 0.29 eV (7%) too large; N 1s was, on average over 5 shifts, 0.07 eV (2%) off. The oxide's binding energies include this model's interface dipole, and are probably too high: against 18 measurements, such stacks' barriers for electrons in our DFT code's HSE06 were 0.8 eV off on average (25%) with oxidised interfaces and 1.3 eV (42%) with stoichiometric ones, mostly too low. In r²SCAN, in two stacks on Ru, a 4 × 4 mesh of k-points lowered the metal's line by 0.12 to 0.13 eV, which can be most of a metal atom's shift, and six of the oxide's by up to 0.06 eV (6% of a shift of 1 eV). In four stacks, twice the area moved eight of the oxide's lines by −0.07 to +0.12 eV. It raised most those whose hole draws part of an electron into the oxide, as happens where the barrier is low. ", "notes": ["With the defect, N79 lies 2.6 Å from its own site in the clean stack; the added O299 has taken the site of N79; 12 bonds beyond the defect's own atoms have formed or broken, so the changes include a rearrangement of the stack."], "conventions": "A shift is positive where the binding energy is higher, and counts from a layer's mean line in the clean stack: O 1s from that of the amorphous ZrO₂ and Ti 2p and N 1s from that of the electrode. A mean line is that of the layer's regular inner atoms, with their mean initial state and the mean screening of up to three of them. In the oxide they are those 3 to 5.5 Å from the metal, which screens them more than it would a thick film, and so unevenly that this zero is uncertain by a few tenths of an eV. A shift's initial-state part is that of the core's Kohn–Sham level in the ground state, and its final-state part is the rest, which comes from how the hole is screened. Each binding energy is calculated as a difference from the same line in a gas, and put on an absolute scale by the measured O 1s at 539.9 eV in H₂O (as given in Huang, J. Chem. Theory Comput., 20, 7990, 2024), Ti 2p₃/₂ at 465.4 eV in TiCl₄ (as given in Kahk, Faraday Discuss., 236, 364, 2022) and N 1s at 405.56 eV in NH₃ (as given in Huang, J. Chem. Theory Comput., 20, 7990, 2024). A shift uses no measured value. Bader charges are our DFT code's, in r²SCAN, without the hole. Atoms keep their numbers in the clean stack. A depth counts from the plane that divides two layers, which an interface's own atoms can lie on either side of. Added atoms follow the last. A change is an atom's binding energy with the defect, less its own in the clean stack. Places in Å count from the defect's centre, with z across the layers.", "mean_lines_of_the_clean_stack": [{"line": "Ti 2p", "layer": "electrode", "inner_atoms": 13, "of_which_a_hole_counts_in_the_mean": 1, "shift_eV": "the zero", "Ti 2p₃/₂ binding energy from the Fermi level, eV": {"r²SCAN": 455.08, "LAK": 454.96, "PBEsol": 455.53}, "standard_deviation_of_their_initial_state_shifts_in_PBEsol_eV": 0.03}, {"line": "N 1s", "layer": "electrode", "inner_atoms": 13, "of_which_a_hole_counts_in_the_mean": 1, "shift_eV": "the zero", "N 1s binding energy from the Fermi level, eV": {"r²SCAN": 397.28, "LAK": 397.23, "PBEsol": 397.49}, "standard_deviation_of_their_initial_state_shifts_in_PBEsol_eV": 0.04}, {"line": "O 1s", "layer": "amorphous ZrO₂", "inner_atoms": 32, "of_which_a_hole_counts_in_the_mean": 3, "shift_eV": "the zero", "O 1s binding energy from the Fermi level, eV": {"r²SCAN": 530.0, "LAK": 529.97, "PBEsol": 530.13}, "standard_deviation_of_their_initial_state_shifts_in_PBEsol_eV": 0.21, "part of the line that is screening by the other layers, in the continuum model, eV": -0.31}], "the_same_atoms_in_the_clean_stack": [{"atom": "Ti97", "place": "2.2 Å into the electrode from the electrode's outer plane at interface 1", "bonds_angstrom": {"N79": 2.069, "N115": 2.088, "N92": 2.111, "N103": 2.121, "N63": 2.122, "N85": 2.169}, "bader_charge": 1.9, "Ti 2p shift, eV": {"r²SCAN": 0.21, "LAK": 0.23, "PBEsol": 0.15}, "parts_of_PBEsol's_shift_eV": {"initial_state": 0.17, "final_state": -0.02}, "Ti 2p₃/₂ binding energy from the Fermi level, eV": {"r²SCAN": 455.3, "LAK": 455.19, "PBEsol": 455.68}}, {"atom": "N79", "place": "2.2 Å into the electrode from the electrode's outer plane at interface 1", "bonds_angstrom": {"Ti97": 2.069, "Ti87": 2.082, "Ti81": 2.104, "Ti86": 2.119, "Ti57": 2.153, "Ti109": 2.574}, "bader_charge": -1.76, "N 1s shift, eV": {"r²SCAN": -0.46, "LAK": -0.49, "PBEsol": -0.43}, "parts_of_PBEsol's_shift_eV": {"initial_state": -0.32, "final_state": -0.11}, "N 1s binding energy from the Fermi level, eV": {"r²SCAN": 396.82, "LAK": 396.74, "PBEsol": 397.06}}], "with_the_defect": [{"place": "2.3 Å into the electrode from the electrode's outer plane at interface 1", "new_bonds_angstrom": {"Ti57–O299": 2.1, "N79–N107": 1.41, "N79–Ti110": 2.12, "N79–Ti117": 2.26, "Ti81–O299": 2.21, "Ti86–O299": 2.22, "Ti87–O299": 2.19, "Ti97–O299": 2.15, "N107–Zr150": 2.26}, "broken_bonds_angstrom": {"Ti57–N79": 4.52, "N79–Ti81": 3.42, "N79–Ti86": 3.46, "N79–Ti97": 4.38, "Ti87–N107": 3.2, "Zr150–O209": 2.85, "Zr150–O252": 3.16, "Zr162–O198": 3.2}, "atoms_with_a_hole": [{"atom": "O299", "which": "added", "place": "2.3 Å into the electrode from the electrode's outer plane at interface 1", "bonds_angstrom": {"Ti57": 2.105, "Ti97": 2.146, "Ti87": 2.185, "Ti81": 2.207, "Ti86": 2.224}, "bader_charge": -1.41, "O 1s shift, eV": {"r²SCAN": 0.94, "LAK": 0.99, "PBEsol": 0.87}, "parts_of_PBEsol's_shift_eV": {"initial_state": 1.52, "final_state": -0.65}, "O 1s binding energy from the Fermi level, eV": {"r²SCAN": 530.94, "LAK": 530.95, "PBEsol": 531.0}}, {"atom": "Ti97", "which": "bonded to the added O", "place": "2.2 Å into the electrode from the electrode's outer plane at interface 1", "bonds_angstrom": {"N85": 2.06, "N92": 2.088, "N63": 2.101, "N115": 2.103, "O299": 2.146, "N103": 2.149}, "bader_charge": 1.91, "Ti 2p shift, eV": {"r²SCAN": 0.27, "LAK": 0.28, "PBEsol": 0.22}, "parts_of_PBEsol's_shift_eV": {"initial_state": 0.32, "final_state": -0.1}, "Ti 2p₃/₂ binding energy from the Fermi level, eV": {"r²SCAN": 455.35, "LAK": 455.25, "PBEsol": 455.75}, "change_eV": {"r²SCAN": 0.06, "LAK": 0.05, "PBEsol": 0.07}, "parts_of_PBEsol's_change_eV": {"initial_state": 0.16, "final_state": -0.09}}, {"atom": "N79", "which": "2.7 Å from the defect's centre", "place": "in the electrode's outer plane at interface 1", "bonds_angstrom": {"N107": 1.41, "Ti109": 2.017, "Ti87": 2.093, "Ti110": 2.116, "Ti117": 2.256}, "bader_charge": -1.09, "N 1s shift, eV": {"r²SCAN": 0.68, "LAK": 0.66, "PBEsol": 0.67}, "parts_of_PBEsol's_shift_eV": {"initial_state": 0.47, "final_state": 0.2}, "N 1s binding energy from the Fermi level, eV": {"r²SCAN": 397.96, "LAK": 397.88, "PBEsol": 398.16}, "change_eV": {"r²SCAN": 1.14, "LAK": 1.14, "PBEsol": 1.1}, "parts_of_PBEsol's_change_eV": {"initial_state": 0.79, "final_state": 0.31}}], "near_atoms_angstrom": {"O299": [0.0, 0.0, 0.0], "Ti57": [0.01, -0.01, -2.1], "Ti97": [2.11, 0.38, 0.06], "Ti87": [-2.15, -0.4, 0.01], "Ti81": [-0.45, 2.16, 0.04], "Ti86": [0.41, -2.18, 0.11], "N79": [-1.73, -0.28, 2.06], "Ti109": [0.1, 0.12, 2.82], "N63": [2.06, 0.41, -2.04], "N55": [-2.07, -0.43, -2.04], "N53": [-0.42, 2.06, -2.06], "N54": [0.41, -2.08, -2.04], "N115": [2.01, 0.39, 2.16], "N92": [2.46, -1.68, 0.09], "N80": [-2.49, 1.65, 0.06], "N103": [1.66, 2.48, 0.1], "N105": [-0.37, 2.17, 2.03]}, "PBEsol's initial-state changes of the near atoms' lines, with no hole, eV": {"Ti57 2p": 0.11, "Ti97 2p": 0.16, "Ti87 2p": 0.02, "Ti81 2p": 0.03, "Ti86 2p": 0.11, "N79 1s": 0.79, "Ti109 2p": -0.26, "N63 1s": 0.08, "N55 1s": 0.07, "N53 1s": 0.04, "N54 1s": 0.04, "N115 1s": 0.01, "N92 1s": -0.01, "N80 1s": -0.04, "N103 1s": 0.04, "N105 1s": -0.08}}], "agreement_of_the_functionals_on_the_changes": {"margin": 0.1, "all methods": {"on_each_atom's_sign": {"agree": 1, "disagree": 0, "too_close_to_tell": 1}, "on_each_pair's_order": {"agree": 1, "disagree": 0}}, "LAK against r²SCAN": {"on_each_atom's_sign": {"agree": 1, "disagree": 0, "too_close_to_tell": 1}, "on_each_pair's_order": {"agree": 1, "disagree": 0}, "mean_difference": -0.005, "mean_absolute_difference_as_percent_of_the_mean_size": 0.8, "mean_absolute_difference_in_changes_between_atoms_as_percent_of_their_mean_size": 0.9}, "PBEsol against r²SCAN": {"on_each_atom's_sign": {"agree": 1, "disagree": 0, "too_close_to_tell": 1}, "on_each_pair's_order": {"agree": 1, "disagree": 0}, "mean_difference": -0.015, "mean_absolute_difference_as_percent_of_the_mean_size": 4.2, "mean_absolute_difference_in_changes_between_atoms_as_percent_of_their_mean_size": 4.6}}, "median minutes for one hole on 32 CPUs, with each functional starting from the last one's orbitals": {"PBEsol": 12.3, "r²SCAN": 8.7, "LAK": 7.6}, "run_times": ["single points of the ground state in VASP, in PBEsol, then r²SCAN, then LAK, 2 runs (298 to 299 atoms): 1,364 to 2,641 s each on 32 vCPUs (AMD EPYC).", "single points with a core hole in VASP, in PBEsol, then r²SCAN, then LAK, 10 runs (298 to 299 atoms): 994 to 2,323 s each on 32 vCPUs (AMD EPYC, Intel Xeon)."]}